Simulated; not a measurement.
{"formula": "KCN5O3", "space_group": "P2/c", "property": "relaxed structure and formation energy", "method": {"name": "r²SCAN", "program": "dft", "known_error": "On compounds other than oxides and halides in our tests, it missed measured formation enthalpies by 0.06 eV per atom and volumes by 1.6% on average. Its competing phases and elements may have used any of our builds. Put on one zero, their energies agreed within 0.13 meV per atom in nine of ten, but about one magnetic run in fifty ended in another state."}, "notes": ["A learned potential took the relaxation's first steps, and DFT finished it. No distortion of lower symmetry was looked for, except any that an order of spins or orbitals brings, so the crystal may be unstable against one.", "The hull is built from a list of measured and predicted phases of these elements, in the same method. Most of those were relaxed by a learned potential and then loosely by DFT, which in a few left the potential's cell as it was.", "A label such as K1 counts that element's sites, in the structure's order.", "The formation energy is relative to bcc K, graphite, N₂ molecules and O₂ molecules.", "Our list of phases has no other structure of this formula, so none was compared.", "The gap in r²SCAN is typically 20 to 30% too narrow, by our tests."], "values": {"formation_energy_eV_per_atom": -0.175, "energy_above_hull_meV_per_atom": 656, "cohesive_energy_eV_per_atom": 4.27, "band_gap_eV": 1.84, "gap_is_direct": false, "least_direct_gap_eV": 1.85, "density_g_per_cm3": 2.13, "volume_Å3_per_atom": 13.18, "magnetic_order": "none", "dimensions_of_bonding": 3, "is_polar": false, "nearest_neighbours_Å": {"N–O": 1.23, "N–N": 1.32, "C–N": 1.33, "K–O": 2.85, "K–N": 3.0}, "neighbours": {"K1": "6 O (2 at 2.85, 2 at 2.95 and 2 at 3.08 Å) and 4 N (2 at 3.08 and 2 at 3.13 Å) [2 more N at 3.26 Å]", "K2": "6 N (2 at 3.00, 2 at 3.02 and 2 at 3.03 Å) and 4 O (2 at 3.01 and 2 at 3.10 Å) [4 more N at 3.45 to 3.46 Å]", "C": "3 N (2 at 1.33 and 1 at 1.42 Å)", "N1 and N4": "1 N at 1.32 to 1.33 Å, 1 C at 1.33 Å (N–N–C 100 to 105°) and 2 K at 3.02 to 3.13 Å", "N2": "2 O at 1.23 Å (124° apart) and 1 C at 1.42 Å", "N3": "1 O at 1.26 Å and 2 N at 1.33 and 1.35 Å", "N5": "2 N at 1.32 and 1.35 Å (106° apart) and 1 K at 3.00 Å", "O1 and O2": "1 N at 1.23 to 1.26 Å and 2 K at 2.85 to 3.10 Å", "O3": "1 N at 1.23 Å and 1 K at 3.01 Å"}, "lowest_mixture_of_other_formulas": [{"formula": "N2", "space_group": "Pa-3", "share_of_atoms": 0.48, "formation_energy_eV_per_atom": -0.016, "structure_is_from": "the Materials Project"}, {"formula": "K2C2O5", "space_group": "P2_1", "share_of_atoms": 0.36, "formation_energy_eV_per_atom": -1.768, "structure_is_from": "our own calculations"}, {"formula": "KNO3", "space_group": "Pnma", "share_of_atoms": 0.1, "formation_energy_eV_per_atom": -1.059, "structure_is_from": "the Materials Project"}, {"formula": "CO2", "space_group": "Pa-3", "share_of_atoms": 0.06, "formation_energy_eV_per_atom": -1.365, "structure_is_from": "the Materials Project"}], "energy_above_that_mixture_meV_per_atom": 656}, "structure": {"cell": {"a": 10.913, "b": 5.266, "c": 9.219, "beta": 95.5}, "sites": [["K", "2e", 0, 0.0393, 0.25], ["K", "2f", 0.5, 0.3852, 0.25], ["C", "4g", 0.253, 0.3145, 0.4829], ["N", "4g", 0.1777, 0.1403, 0.5307], ["N", "4g", 0.2102, 0.4725, 0.8976], ["N", "4g", 0.2594, 0.0144, 0.1013], ["N", "4g", 0.3718, 0.2724, 0.5189], ["N", "4g", 0.377, 0.0607, 0.5958], ["O", "4g", 0.0984, 0.4473, 0.87], ["O", "4g", 0.2312, 0.2113, 0.1676], ["O", "4g", 0.2876, 0.3276, 0.8552]], "relaxed_in": "r²SCAN", "before_relaxation": {"source": "a calculated one from the Materials Cloud three-dimensional crystals database, as copied in the data set Massive Atomic Diversity", "space_group": "P2/c", "cell": {"a": 10.896, "b": 5.3, "c": 9.105, "beta": 95.8}, "sites": [["K", "2e", 0, 0.0387, 0.25], ["K", "2f", 0.5, 0.3783, 0.25], ["C", "4g", 0.2532, 0.3152, 0.4831], ["N", "4g", 0.1771, 0.1415, 0.53], ["N", "4g", 0.2114, 0.4713, 0.8976], ["N", "4g", 0.2581, 0.0151, 0.1013], ["N", "4g", 0.3726, 0.2699, 0.5206], ["N", "4g", 0.3767, 0.0584, 0.5967], ["O", "4g", 0.0991, 0.4439, 0.8691], ["O", "4g", 0.2292, 0.211, 0.1672], ["O", "4g", 0.2904, 0.3282, 0.8561]]}}, "notes_on_the_results": {"notes": ["No moments survive from a start with parallel spins.", "The band gap is indirect, from Γ to a point near k = (0.03, 0.12, 0). At their nearest, the two edges' k-points lie 0.14 Å⁻¹ apart. The least direct gap lies at Γ. Here k is in the reciprocal axes of the conventional cell."]}, "run_times": {"relaxation_and_ground_state": ["The learned potential PET-MAD, first guess at the structure, which DFT may not use (40 atoms): 22 s on 4 vCPUs (AMD EPYC).", "r²SCAN single point, 2 runs (40 atoms): 13 s (72 k-points) and 16 s (24 k-points, spin-polarised) on 16 vCPUs (Intel Xeon).", "r²SCAN relaxation (40 atoms, 24 k-points, 8 steps): 25 s on 16 vCPUs (Intel Xeon).", "r²SCAN single point with band energies, 2 runs (40 atoms, 24 k-points): 11 s (bands at 20 k-points) and 24 s (bands at 56 k-points) on 16 vCPUs (Intel Xeon).", "Together these used 25 vCPU-minutes."]}}